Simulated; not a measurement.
{"formula": "CsAg2MoCl8", "space_group": "P-1", "property": "relaxed structure and formation energy", "method": {"name": "r²SCAN+U+rVV10 (U = 2.7 eV on Mo)", "program": "dft", "known_error": "On oxides and halides with a U in our tests, it missed measured formation enthalpies by 0.03 eV per atom and volumes by 2% on average. Its competing phases and elements may have used any of our builds. Put on one zero, their energies agreed within 0.13 meV per atom in nine of ten, but about one magnetic run in fifty ended in another state."}, "notes": ["A learned potential took the relaxation's first steps, and DFT finished it. No distortion of lower symmetry was looked for, except any that an order of spins or orbitals brings, so the crystal may be unstable against one.", "The hull is built from a list of measured and predicted phases of these elements, in the same method. Most of those were relaxed by a learned potential and then loosely by DFT, which in a few left the potential's cell as it was.", "The energies of the metals with a U, and of O₂, F₂ and Cl₂, each have a shift that is fitted to measured formation enthalpies.", "The states at the Fermi level are averaged over about 0.1 eV.", "A label such as Cl1 counts that element's sites, in the structure's order.", "The formation energy is relative to bcc Cs, fcc Ag, Mo's fitted energy and Cl₂'s fitted energy.", "Our list of phases has no other structure of this formula, so none was compared.", "r²SCAN+U+rVV10 can choose the wrong magnetic order, or give one to a crystal that really has none."], "caution": "Some of these results are doubtful; see the notes after them.", "structure": {"cell": {"a": 6.508, "b": 6.391, "c": 7.796, "alpha": 79.31, "beta": 85.18, "gamma": 88.53}, "sites": [["Cs", "1a", 0, 0, 0], ["Ag", "2i", 0.5033, 0.4841, 0.7664], ["Mo", "1g", 0, 0.5, 0.5], ["Cl", "2i", 0.0324, 0.5548, 0.789], ["Cl", "2i", 0.1874, 0.8144, 0.3899], ["Cl", "2i", 0.3239, 0.2951, 0.5212], ["Cl", "2i", 0.4816, 0.2272, 0.0521]], "relaxed_in": "r²SCAN+U+rVV10 (U = 2.7 eV on Mo)", "before_relaxation": {"source": "a calculated one from the Alexandria database", "space_group": "P-1", "cell": {"a": 6.297, "b": 7.377, "c": 8.998, "alpha": 73.67, "beta": 83.02, "gamma": 87.93}, "sites": [["Cs", "1a", 0, 0, 0], ["Ag", "2i", 0.4937, 0.5238, 0.8102], ["Mo", "1g", 0, 0.5, 0.5], ["Cl", "2i", 0.0803, 0.5064, 0.7512], ["Cl", "2i", 0.1737, 0.789, 0.3892], ["Cl", "2i", 0.3241, 0.3356, 0.4649], ["Cl", "2i", 0.4865, 0.2287, 0.0377]]}}, "values": {"formation_energy_eV_per_atom": -1.066, "energy_above_hull_meV_per_atom": 56, "band_gap_eV": 0.0, "states_at_fermi_level_per_eV_per_atom": 0.22, "unenhanced_sommerfeld_coefficient_mJ_per_K2_per_mol_of_atoms": 0.53, "density_g_per_cm3": 3.81, "volume_Å3_per_atom": 26.46, "magnetic_order": "ferromagnetic", "kind_of_order_is_decided_in_this_method": false, "net_moment_μB_per_formula_unit": 1.0, "dimensions_of_bonding": 3, "is_polar": false, "nearest_neighbours_Å": {"Mo–Cl": 2.36, "Ag–Cl": 2.51, "Cs–Cl": 3.37}, "neighbours": {"Cs": "12 Cl (10 at 3.37 to 3.66 and 2 at 4.27 Å)", "Ag": "6 Cl at 2.51 to 3.08 Å [1 more Cl at 3.51 Å]", "Mo": "6 Cl (2 at 2.36, 2 at 2.37 and 2 at 2.45 Å) [MoCl₆ octahedron]", "Cl1": "1 Mo at 2.37 Å, 1 Ag at 3.08 Å (Mo–Cl–Ag 94°) and 2 Cs at 3.53 and 3.62 Å", "Cl2": "1 Mo at 2.36 Å, 1 Ag at 3.07 Å and 1 Cs at 3.37 Å", "Cl3": "1 Mo at 2.45 Å, 2 Ag at 2.60 and 2.79 Å and 1 Cs at 4.27 Å", "Cl4": "2 Ag at 2.51 and 2.53 Å (94° apart) and 2 Cs at 3.57 and 3.66 Å"}, "shortest_distances_of_other_pairs_Å": {"Ag–Ag": 3.68, "Ag–Mo": 3.69}, "lowest_mixture_of_other_formulas": [{"formula": "Ag3Cl5", "space_group": "C2/m", "share_of_atoms": 0.444, "formation_energy_eV_per_atom": -0.551, "structure_is_by_analogy": true}, {"formula": "Cs2MoCl6", "space_group": "Fm-3m", "share_of_atoms": 0.375, "formation_energy_eV_per_atom": -1.755, "structure_is_from": "the Materials Project"}, {"formula": "MoCl3", "space_group": "C2/m", "share_of_atoms": 0.139, "formation_energy_eV_per_atom": -1.308, "structure_is_from": "the Materials Project"}, {"formula": "MoCl5", "space_group": "P-1", "share_of_atoms": 0.042, "formation_energy_eV_per_atom": -0.9, "structure_is_from": "the Materials Project"}], "energy_above_that_mixture_meV_per_atom": 56}, "notes_on_the_results": {"notes": ["The crystal's relaxation moved far from the starting structure.", "Through its 6 Cl, Ag shares edges with 2 Ag and 2 Mo. Through its 6 Cl, Mo shares edges with 4 Ag. That count leaves out Cs.", "The magnetic order is undecided, since the lowest states are too close to rank with confidence.", "Occupations of the d shells' natural orbitals, out of 1 for each spin, with U = 2.7 eV on Mo: Mo, majority 0.98, 0.97, 0.47, 0.40, 0.33 and minority 0.40, 0.36, 0.21, 0.15, 0.14.", "The electrons with a U may settle in several states, and this is the lowest that a search found in this cell.", "It has no gap, as the valence and conduction bands overlap, by at least 0.25 eV.", "The crystal comes out as a metal with its U, which suits insulators: a U favours moments, and an order of charges or orbitals that would open a gap can be missed."]}, "run_times": {"relaxation_and_ground_state": ["The learned potential PET-MAD, first guess at the structure, which DFT may not use (12 atoms): 12 s on 4 vCPUs (Intel Xeon).", "r²SCAN+U+rVV10 single point, 37 runs: from 9 s (12 atoms, 60 k-points, light settings) to 98 s (24 atoms, 140 k-points, spin-polarised) on 16 vCPUs (Intel Xeon), summing to 20 min.", "r²SCAN+U+rVV10 single point, 4 runs (12 atoms, 18 k-points, spin-polarised, light settings): 19 to 28 s each on 4 vCPUs (Intel Xeon), summing to 92 s.", "r²SCAN+U+rVV10 search for the lowest filling of the orbitals, 2 runs (12 atoms, spin-polarised, light settings): 61 s (12 k-points) and 7.6 min (8 k-points) on 4 vCPUs (Intel Xeon).", "r²SCAN+U+rVV10 relaxation, 2 runs (12 atoms, 120 k-points, spin-polarised): 77 s (5 steps) and 2.5 min (12 steps) on 16 vCPUs (Intel Xeon).", "r²SCAN+U+rVV10 single point (12 atoms, 18 k-points, spin-polarised, light settings): 60 s on 4 vCPUs (Intel Xeon).", "r²SCAN+U+rVV10 single point with band energies, 3 runs (12 atoms, 280 k-points, spin-polarised): from 57 s (bands at 44 k-points) to 82 s (bands at 409 k-points) on 16 vCPUs (Intel Xeon), summing to 3.3 min.", "Together these used 8.0 vCPU-hours."]}}